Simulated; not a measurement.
{"formula": "LaBiCu2O2S2", "space_group": "P4mm", "property": "point defect", "of": {"defect": "F on S's site", "site": ["S", "1b", 0.5, 0.5, 0.8286]}, "method": {"name": "r²SCAN supercell at one k-point, searched from several starting structures in PBEsol, corrected for its size, and set against HSE06's band edges", "program": "VASP 6.6.1, with our DFT code for the band edges and the permittivity, and pydefect 0.10.1 for the correction"}, "notes": ["Charges from +1 to −1 were calculated, in a supercell of 64 atoms whose images lie 11.1 Å apart. There, at one mean-value k-point, away from Γ, VASP relaxed eleven defect structures with PBEsol, and then, with r²SCAN, the best at each charge that the defect held. A relaxation stops, often at its first step in the second functional, once it is predicted to gain under 4 meV more in the first or 8 meV in the second, and that gain is counted. One that runs out of steps may have up to 50 meV left. The size correction (after Kumagai and Oba) uses a static permittivity of 22 to 44 by axis. Of two sites it is on the one that is lowest at a charge of +1, by 0.67 eV in PBEsol. Its other charges were started only there, and on another site its levels may differ.", "F₂ and O₂ are taken as no richer than at 1000 K and 1 bar, and all else is at 0 K.", "Only the nearest neighbours are listed, so longer bonds may be left out.", "The remaining notes are on the crystal's structure and ground state.", "r²SCAN binds monovalent Cu in oxides too weakly against divalent Cu and the metal, by about 0.1 eV for each Cu atom in our test against measurement. So it makes Cu₂O unstable against CuO and Cu, though the real one is stable.", "The ground state's two gaps alone don't show whether spin–orbit coupling has inverted the bands.", "r²SCAN puts Cu's and Ag's filled d levels too high, so such a compound's gap is typically 0.6 to 1.1 eV too narrow, and can close.", "With spin–orbit coupling a gap in r²SCAN is usually too narrow, unless the bands are inverted, so it needn't be nearer the real one than the gap without."], "values": {"host_band_gap_eV": 1.42, "stable_charges": [1, 0], "transition_levels": [{"charges": "+1/0", "above_valence_band_eV": 1.42, "below_conduction_band_eV": 0.0, "kind": "shallow donor"}], "formation_energy_with_fermi_level_at_valence_band_top_eV": {"+1": 0.59, "0": 2.01, "-1": 3.8}, "formation_energy_with_fermi_level_in_mid_gap_eV": 1.3, "growth_for_these_energies": {"favours_the_defect": "most", "chemical_potentials_from_elements_at_0_K_eV": {"F": -4.09, "S": -0.69}, "in_equilibrium_with": ["elemental Cu", "solid LaCuOS from the Materials Project", "solid LaOF from the Materials Project"]}}, "structure": {"cell": {"a": 3.924, "c": 8.579}, "sites": [["La", "1a", 0, 0, 0], ["Bi", "1b", 0.5, 0.5, 0.2965], ["Cu", "2c", 0.5, 0, 0.6567], ["O", "2c", 0.5, 0, 0.1614], ["S", "1a", 0, 0, 0.5071], ["S", "1b", 0.5, 0.5, 0.8286]], "relaxed_in": "r²SCAN", "starting_structure": "a calculated one from the Open Quantum Materials Database"}, "ground_state": {"method": "r²SCAN", "program": "our DFT code", "energy_above_hull_meV_per_atom": 2, "magnetic_order": "none"}, "notes_on_the_results": {"notes": ["Aligned by the mean electrostatic potential, HSE06's valence-band top lies 0.66 eV below r²SCAN's, and its conduction-band bottom 0.01 eV above r²SCAN's, whose gap is 0.75 eV with the supercell's settings. These values leave out spin–orbit coupling, which narrows the ground state's gap by 0.22 eV. Unless it is said below, a deep level stays put while those edges move, so its depth changes by that edge's shift.", "The level (+1/0) is shallow: no deeper state of its electron was found by a search that began in PBEsol, and a hydrogen-like model with a calculated band mass of 0.3 free-electron masses binds it by under 0.01 eV. No negative state was found to be stable in the gap (though the crossing (+1/−1) lies only 0.18 eV inside the conduction band).", "At a charge of +1, it has 4 La at 2.67 to 3.00 Å and 4 O at 2.80 to 3.02 Å, where S had 4 Cu at 2.45 Å and 4 La at 3.14 Å (of which 4 Cu are now 3.28 to 3.56 Å away), and lies 0.7 Å off the site.", "At a charge of −1 it or the atoms near it can rearrange, but the best such structure that was found misses being stable by 0.37 eV where it comes nearest: it has 4 O at 2.63 Å, 4 La at 2.70 Å and 1 Bi at 2.83 Å, where S had 4 Cu at 2.45 Å and 4 La at 3.14 Å (of which 4 Cu are now 3.25 to 3.28 Å away), and lies 1.2 Å off the site.", "These energies put the crystal 2 meV per atom above its competing phases of other formulas, which is within the functional's error, so it is taken as level with them, which narrows the chemical potentials' range or fixes them."], "on_the_method": {"known_error": "Twenty donors' levels were 0.15 eV from measured ones on average, but the seven deeper than 0.1 eV were 0.4 off and the worst 1.4; formation energies were 0.5 eV off for Schottky and Frenkel pairs, nearly all in halides, and a like calculation of neutral oxygen vacancies was 0.8 eV off."}}, "run_times": {"this_property": ["Our DFT code, r²SCAN single point, 2 runs (8 atoms): 11 s (64 k-points) and 16 s (294 k-points) on 4 vCPUs (Intel Xeon).", "Our DFT code, HSE06 single point (8 atoms, 128 k-points): 41 s on 16 vCPUs (Intel Xeon).", "Our DFT code, r²SCAN single point with band energies (8 atoms, 128 k-points, bands at 4 k-points): 11 s on 4 vCPUs (Intel Xeon).", "Our DFT code, r²SCAN DFPT Γ-point phonons, permittivity and Born charges with their ground state (8 atoms, 294 k-points, further k-points of its own for the field's response): 53 s on 16 vCPUs (AMD EPYC).", "pydefect, finite-size charge corrections, 10 runs: 2 to 4 s each on 4 vCPUs, summing to 29 s.", "Its runs, timed or not, include those on the perfect crystal, and any on an element, but not those behind its hull of competing phases."]}}